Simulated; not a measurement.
{"material": "amorphous Si₅₃Al₄₀Zr₇ oxide", "nominal_atomic_percent": {"Al": 14.29, "O": 64.29, "Si": 18.93, "Zr": 2.5}, "how_its_cells_were_made": "The learned potential PET-MAD-S 1.6 cooled 6 melts of about 98 atoms (starting temperature 3700 to 4400 K) at 81 to 98 K/ps, with its pressure corrected to DFT's, to 45% of their starting temperature, and then to 300 K in a few ps. VASP, in r²SCAN+rVV10 without spin, then relaxed each glass's atoms and volume at 0 K. Springs kept the hot anions from pairing. So fast a quench leaves more disorder than a real glass has, and the composition may really crystallise or unmix.", "cell": "Number 5 of 6. One cell's values scatter about the glass's.", "atoms_in_the_cell": {"Al": 14, "O": 63, "Si": 19, "Zr": 2}, "structure": {"method": "A learned potential's quench, last relaxed in r²SCAN+rVV10 by our DFT code.", "cubic_cell_side_angstrom": 11.193, "positions_angstrom": {"Al": [[2.88, 9.45, 2.36], [5.94, 9.36, 10.53], [10.26, 0.27, 6.75], [8.5, 8.12, 10.19], [7.35, 10.73, 5.96], [11.19, 9.97, 4.05], [0.79, 8.48, 9.15], [4.49, 0.35, 0.32], [6.78, 1.64, 2.32], [9.53, 1.54, 4.19], [6.94, 3.19, 4.56], [2.81, 4.46, 7.07], [2.51, 10.92, 8.92], [10.44, 0.16, 1.55]], "O": [[8.4, 1.11, 9.83], [8.9, 7.55, 0.71], [1.37, 9.66, 3.12], [2.04, 5.92, 6.74], [1.64, 9.5, 7.82], [1.25, 0.79, 8.41], [9.89, 9.7, 1.58], [3.02, 10.65, 5.78], [1.97, 7.24, 10.0], [0.54, 0.02, 0.41], [0.09, 2.99, 9.34], [10.44, 0.26, 3.35], [5.43, 10.07, 0.88], [6.61, 2.81, 6.19], [8.35, 7.13, 3.96], [7.74, 9.71, 9.89], [6.63, 11.16, 2.86], [1.74, 8.38, 5.47], [4.42, 8.65, 10.0], [9.6, 1.53, 0.99], [9.87, 5.01, 8.31], [4.14, 1.85, 6.15], [0.22, 7.4, 1.49], [8.48, 7.19, 8.78], [10.34, 8.56, 4.72], [10.57, 2.94, 4.14], [9.42, 6.79, 6.31], [3.01, 10.94, 1.34], [6.75, 7.79, 11.01], [5.71, 11.04, 5.51], [4.45, 9.39, 3.16], [10.49, 8.53, 10.36], [5.45, 2.06, 8.4], [8.01, 2.15, 3.59], [9.46, 4.99, 2.82], [4.79, 1.64, 1.48], [7.2, 6.01, 1.95], [9.51, 10.58, 8.07], [4.49, 4.23, 7.13], [2.64, 4.69, 0.73], [9.01, 3.57, 10.47], [7.18, 2.22, 0.74], [0.22, 5.49, 4.52], [1.76, 2.17, 1.1], [1.81, 3.18, 7.4], [6.89, 8.6, 2.34], [7.28, 4.83, 4.37], [11.1, 7.39, 7.98], [4.09, 10.93, 8.11], [3.03, 0.79, 10.42], [5.66, 2.71, 3.44], [7.9, 9.08, 5.79], [10.66, 1.92, 6.99], [8.88, 0.48, 5.58], [0.36, 10.61, 5.78], [1.98, 9.62, 10.13], [5.64, 0.03, 10.09], [0.72, 4.35, 2.25], [2.88, 8.14, 1.05], [11.05, 5.28, 10.61], [3.12, 3.29, 2.96], [3.81, 0.86, 3.83], [6.94, 11.11, 7.86]], "Si": [[8.24, 10.98, 8.96], [8.9, 7.98, 5.2], [4.24, 2.12, 2.94], [2.99, 8.43, 10.65], [1.95, 0.68, 0.49], [9.65, 6.57, 7.93], [10.27, 4.18, 9.68], [5.83, 9.83, 2.47], [0.68, 2.23, 8.01], [8.56, 2.13, 11.13], [4.22, 0.43, 5.35], [5.2, 2.8, 6.95], [1.76, 9.79, 6.23], [2.08, 3.59, 1.76], [5.43, 0.47, 8.54], [7.32, 7.46, 1.31], [10.35, 8.38, 0.84], [10.8, 4.39, 3.5], [8.08, 5.68, 3.31]], "Zr": [[0.6, 6.85, 5.88], [1.29, 6.1, 0.43]]}}, "density": {"method": "The volume that VASP's r²SCAN+rVV10 gave after the learned potential's quench.", "known_error": "It was 4% from the measured density (root mean square) in 45 oxide glasses and dense films.", "g_per_cm3": 2.49}, "thermal_conductivity": {"method": "Calculated by the harmonic theory of Allen and Feldman, in r²SCAN+rVV10 without spin, by our plane-wave PAW DFT code. That relaxed the cell's atoms again at its volume, to 0.003 eV/Å, and found its force constants by perturbation theory, at 500 eV and Γ. They were interpolated to 4×4×4 wavevectors, with the long-ranged forces of the Born charges. A mode's diffusivity sums its couplings to the others by the heat flux, and we gave that sum's delta function a Gaussian's standard deviation of 1.5 meV, which is four spacings of the lower half of the modes. The modes have Bose–Einstein statistics, and the structure is frozen at every temperature. Anharmonicity, the long free paths of sound waves, any electrons' heat and a film's interfaces are left out.", "known_error": "It usually reads low, and it failed its check on films. For about 55 bulk oxide glasses at room temperature, it gave a median 0.8 of the measured value, and 0.65 to 1.1 for eight in ten. About a quarter of those were measured as diffusivities, which we multiplied by our own heat capacities. For 19 oxide and nitride films the median was 0.8 too, but that range was 0.5 to 1.6, and it predicted the changes between one laboratory's films no better than assuming none. In–Zn and In–Ga–Zn oxides read 0.45 to 0.75, and no oxide of Hf or Zr could be checked. Other temperatures are nearly unchecked, and the cold values can be much lower still, as Si₃N₄'s was at 100 K.", "at_300_k_w_per_m_k": 0.847, "along_x_y_and_z_at_300_k_w_per_m_k": [0.932, 0.808, 0.8], "by_temperature_w_per_m_k": {"100 K": 0.397, "150 K": 0.57, "200 K": 0.693, "250 K": 0.781, "300 K": 0.847, "400 K": 0.936, "500 K": 0.991, "600 K": 1.03}}, "dielectric_response": {"method": "Perturbation theory in r²SCAN+rVV10 by our DFT code, on a shifted 2×2×2 mesh, with the ions' part from the harmonic modes at Γ. One soft mode can dominate that part in a cell.", "known_error": "These weren't themselves checked against measurements. In 356 oxide cells both constants were a median 2% above those of a method in VASP, whose static constant erred by about 25% against measured oxides. That one was 1.6 to 1.8 times too high for five of nine films with much La or Zr, and only 0.4 to 0.6 of the four highest measured constants, those of Nb₂O₅, SrTa₂O₆, LaLuO₃ and a bismuth borate.", "electronic_dielectric_constant": 2.34, "static_dielectric_constant": 5.42, "mean_born_charges_e": {"Al": 2.71, "O": -1.69, "Si": 3.17, "Zr": 4.12}}, "run_times": ["r²SCAN+rVV10 relaxation, perturbation theory with a field and Allen–Feldman sums in our DFT code (98 atoms): 380 s on 16 vCPUs (AMD EPYC)."]}